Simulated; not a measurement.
{"property": "binding of a point defect to a dislocation", "host": "GaAs", "host_structure": "zinc-blende", "dislocation": "Lomer edge dislocation", "burgers_vector": "1/2⟨110⟩, 4.01 Å long", "line": "⟨110⟩", "glide_plane": "{001}", "core": "As core", "form": "5/7 ring (rings as seen along the line)", "defect": "Sb in place of As", "series": ["Substitutes for As, and its vacancy, at the Lomer edge dislocation (As core) in GaAs, by defect", "Sb in place of As at the dislocations of GaAs, by dislocation"], "definition": "The defect's energy in the perfect crystal less that at its best place found at the core, each over the same cell without it, so that a positive value means attraction. The defect is defined by the atoms added and removed, and may take any shape. The main value has the Fermi level 47% of the way up each method's own gap, which is about as near to the middle as the clean cores stay neutral in HSE06, and on each side the charge that HSE06 makes stable there, among those found. The cores' own bands keep their filling.", "cell": "A periodic cell of 560 atoms, 16.0 Å long along the line, has two straight dislocations of opposite sign. Each lies 20 Å from the nearest other, and the cell was strained to cancel its mean stress, except along the line. The two cores are chemically unlike, and can carry opposite charges, which shifts each one's electrostatic potential. One dislocation takes the defect.", "method": "Plane-wave PAW DFT in our DFT code, at 0 K, with no vibrations or spin–orbit coupling. Every run has a cutoff of 330 eV (the middle of its fade, and below the program's default for many elements), with our DFT code's larger frozen core for As, and Gaussian smearing of 0.01 eV. r²SCAN relaxed the structures, at its own lattice. The values in HSE06 and a dielectric-dependent r²SCAN hybrid (8.6% exact exchange, which is 1/ε∞ in r²SCAN) are single points on those. Each supercell's energy follows our DFT code's search for lower electronic states, magnetic ones included. The reference is a perfect supercell of 576 atoms with the same length along the line. Forces are under 0.02 eV/Å, at the k-point (¼, ¼, ¼). Charged cells have Kumagai and Oba's correction, with r²SCAN's static permittivity (a mean of 13.7), and the two cells are aligned by the potential at the atoms farthest from the cores. A charge counts only where our own test finds its carriers bound to the defect, and not spread through the cell or along a core. A carrier that only a hybrid's own relaxation would trap is missed.", "search": "At the core the learned potential PET-MAD made 56 relaxations, from unlike sites and from random leaps. At each charge of the main search another learned potential relaxed 36 starts. DFT relaxed 12 structures: the lowest of those and some sites picked for their strain or bonding, and at other charges its own lowest and some with a bond opened. The perfect crystal was searched likewise, with 3 in DFT.", "known_errors": "This kind of calculation missed its small check against measurements. In Si, r²SCAN binds neutral O 44% and neutral B 90% more strongly than measured, and neutral Au 53% more weakly, though measurements average over sites. A weaker check of sites, mostly against images of nitride alloys, passed with 9 of 10: in eight cases in GaN, AlN and diamond (four from one experiment) r²SCAN puts the solute on the observed side of the core, as its size alone would, and in GaN it picks the dislocation that gathers more Al, but not the one that gathers more Mg. Binding energies in other hosts, and the charge levels, are unchecked. In 15 repeats, a cell with 1.8 times the atoms changed r²SCAN's binding by 0.025 eV (3%) on average, and by up to 0.08 eV (20%) for a charged dopant in GaAs. In 5, a longer line changed it by 0.016 eV (1%) on average. In 29 random cases, two searches from different seeds, one twice as wide and neither with exchanges of atoms, gave main values within 0.05 eV in 25. For a vacancy and an interstitial in SiC they differed by 0.6 and 0.7 eV (19 and 66%). In 6 cases the energy at some charge differed by over 0.1 eV, so the other charges and the levels are less sure. On 67 bindings in 14 semiconductors, r²SCAN in VASP differed by 0.024 eV (2%) on average, and at most by 0.18 eV (43%), for Cu in InP. That leaves out five in which VASP ended in another spin state, and those in which it gave no value. In 58 tests of r²SCAN, PBEsol and RPBE on small cells, these settings gave forces within 0.5% of those at 600 eV with the default cores.", "doubts": ["Some of these results are doubtful; see the notes after them."], "charge": {"at_the_core": 0, "in_the_perfect_crystal": 0}, "binding_energy_eV": {"r²SCAN": 0.41, "HSE06": 0.4, "dielectric-dependent r²SCAN hybrid": 0.41}, "agreement": "All find attraction. They span 0.01 eV, or 2% of their mean size.", "by_charge": {"+2": {"r²SCAN at the core": "leaves holes in a band", "r²SCAN in the perfect crystal": "leaves holes in a band"}, "0": {"r²SCAN at the core": "4 Ga at 2.63–2.69 Å, 0.0 μB", "r²SCAN in the perfect crystal": "4 Ga at 2.59 Å, 0.0 μB", "binding_eV": {"r²SCAN": 0.41, "HSE06": 0.4}}, "−2": {"r²SCAN at the core": "leaves electrons in a band", "r²SCAN in the perfect crystal": "leaves electrons in a band"}}, "charge_levels": {"about": "Transitions between the charges that count, in eV above the perfect crystal's valence edge, so with no shallow, hydrogen-like ones. HSE06 has only the charges that r²SCAN makes stable in or near its gap, at the core or in the crystal. The core's are given only within the window in which the clean core stays neutral, as judged by the clean array's bands and by opening a bond to trap two carriers.", "r²SCAN": {"crystal's_gap": 0.96, "in_the_perfect_crystal": "none found", "window": [0.24, 0.37], "at_the_core": "none found", "binding_eV_with_the_Fermi_level_at_the_window's_ends": [0.41, 0.41]}, "HSE06": {"crystal's_gap": 1.36, "in_the_perfect_crystal": "none found", "window": [0.28, 0.69], "at_the_core": "none found", "binding_eV_with_the_Fermi_level_at_the_window's_ends": [0.4, 0.4]}}, "by_place": {"about": "r²SCAN's binding at each unlike place that it relaxed, with the charge 0 there and in the perfect crystal. ", "columns": ["x from the core's middle (Å)", "y", "the clean site's volume (% over the crystal's)", "nearest atoms", "binding (eV)"], "rows": [[0.0, -4.8, 9.0, "4 Ga at 2.63–2.69 Å", 0.41], [2.3, -2.0, 11.9, "4 Ga at 2.62–2.76 Å", 0.37], [-4.9, 0.9, 3.1, "4 Ga at 2.57–2.74 Å", 0.22], [1.2, 1.4, 4.2, "3 Ga + 1 As at 2.58–2.63 Å", 0.14], [-10.0, -7.8, -0.1, "4 Ga at 2.57–2.60 Å", -0.01, "between the dislocations"], [0.0, 4.4, -10.4, "4 Ga at 2.50–2.53 Å", -0.64]]}, "structures_in_r²SCAN": {"about": "Of the main states. Atoms are given in Å from the guest, with z along the line, and at the core y normal to {001}. The crystal's nearest neighbours are 2.45 Å apart. A Löwdin charge depends on its basis, and suits only a comparison of the two places.", "clean_core": {"period_ang": 4.01, "in_8.02_ang_of_line": {"rings_of_3_4_5_or_7_atoms": {"5": 4, "7": 4}, "atoms_without_their_four_usual_neighbours": {"As bonded to 1 As and 3 Ga": 4}}, "shortest_and_longest_bonds_ang": {"Ga–As": [2.36, 2.66], "As–As": [2.49, 2.49]}, "least_and_greatest_bond_angle_deg": [93, 127]}, "at_the_core": {"ang_from_the_core's_middle": 4.8, "side": "away from the extra half-plane (stretched)", "clean_site's_Voronoi_volume_percent_over_the_crystal's": 9.0, "clean_site's_neighbours": {"Ga": 4}, "electron's_potential_energy_at_the_clean_site_over_the_far_atoms'_eV": -0.5, "nearest_atoms": "4 Ga at 2.63–2.69 Å", "ang_off_its_site": 0.0, "host_atoms_that_moved_over_0.3_bonds": 0, "Lowdin_charge_e": 0.22, "moment_added_to_the_cell_muB": 0.0, "atoms": ["Sb 0.00 0.00 0.00", "Ga 0.00 1.59 2.10", "Ga 0.00 1.59 -2.11", "Ga 2.16 -1.60 0.00", "Ga -2.16 -1.60 0.00", "As 0.00 0.01 -4.03", "As 0.00 0.01 4.03", "As -2.03 -3.05 -2.02", "As 2.03 -3.05 -2.02", "As -2.03 -3.05 2.02", "As 2.03 -3.05 2.02", "As -2.32 2.85 -2.02", "As -2.32 2.85 2.03", "As 2.32 2.85 2.02", "As 2.32 2.85 -2.03", "As -4.21 -0.13 0.00", "As 4.21 -0.13 0.00"]}, "in_the_perfect_crystal": {"nearest_atoms": "4 Ga at 2.59 Å", "ang_off_its_site": 0.0, "host_atoms_that_moved_over_0.3_bonds": 0, "Lowdin_charge_e": 0.22, "moment_added_to_the_cell_muB": 0.0, "relaxation_volume_from_the_cell's_pressure_ang3": 11.3, "atoms": ["Sb 0.00 0.00 0.00", "Ga -1.22 0.86 -2.11", "Ga -1.22 0.86 2.11", "Ga 0.00 -2.59 0.00", "Ga 2.44 0.86 0.00", "As 0.00 0.00 -4.04", "As 0.00 0.00 4.04", "As 3.51 0.00 -2.02", "As 1.17 -3.31 -2.02", "As 3.51 0.00 2.02", "As 1.17 -3.31 2.02", "As 2.34 3.31 0.00", "As -2.34 -3.31 0.00", "As -3.51 0.00 -2.02", "As -1.17 3.31 -2.02", "As -1.17 3.31 2.03", "As -3.51 0.00 2.03"]}}, "notes_on_the_results": {"doubts": ["In r²SCAN the clean cell would itself take up charge at that Fermi level, so the neutral line isn't the true reference there.", "So whatever happens over about 5 Å from a core may owe more to the cell than to a lone dislocation."]}, "run_times": ["r²SCAN relaxation of the host alone in the dipole's cell, with a search for lower electronic states, in our DFT code (560 atoms): 49 s on one H200.", "a search of a defect's sites and shapes, with the learned potential PET-MAD, 2 runs (560 to 576 atoms): 132 to 175 s each on 16 vCPUs (AMD EPYC).", "r²SCAN relaxation of the defect in the dipole's cell, with a search for lower electronic states, in our DFT code, 12 runs (560 atoms): 44 to 58 s each on one H100.", "relaxations with a learned potential, and not DFT, 6 runs (560 to 576 atoms): 4 to 5 s each on one shared H100.", "HSE06 single point of the defect in the dipole's cell, with a search for lower electronic states, in our DFT code (560 atoms): 92 s on one H100.", "HSE06 single point of the host alone in the dipole's cell, with a search for lower electronic states, in our DFT code (560 atoms): 83 s on one H200.", "r²SCAN relaxation of carriers that the clean core traps, in the dipole's cell, with a search for lower electronic states, in our DFT code (560 atoms): 52 s on one H100.", "r²SCAN relaxation of carriers that the clean core traps, in the dipole's cell, with a search for lower electronic states, in our DFT code (560 atoms): 59 s on one H200.", "dielectric-dependent r²SCAN hybrid single point of the defect in the dipole's cell, with a search for lower electronic states, in our DFT code (560 atoms): 117 s on one H100.", "dielectric-dependent r²SCAN hybrid single point of the host alone in the dipole's cell, with a search for lower electronic states, in our DFT code (560 atoms): 116 s on one H200.", "r²SCAN relaxation of the host alone in the perfect supercell, with a search for lower electronic states, in our DFT code (576 atoms): 41 s on one H100.", "r²SCAN relaxation of the defect in the perfect supercell, with a search for lower electronic states, in our DFT code, 3 runs (576 atoms): 44 to 60 s each on one H100.", "HSE06 single point of the defect in the perfect supercell, with a search for lower electronic states, in our DFT code (576 atoms): 100 s on one H100.", "HSE06 single point of the host alone in the perfect supercell, with a search for lower electronic states, in our DFT code (576 atoms): 87 s on one H200.", "dielectric-dependent r²SCAN hybrid single point of the defect in the perfect supercell, with a search for lower electronic states, in our DFT code (576 atoms): 124 s on one H100.", "dielectric-dependent r²SCAN hybrid single point of the host alone in the perfect supercell, with a search for lower electronic states, in our DFT code (576 atoms): 114 s on one H200."]}